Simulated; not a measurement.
{"formula": "LaCrO3", "space_group": "R-3c", "property": "magnetocrystalline anisotropy and orbital moments", "method": {"name": "r²SCAN with spin–orbit coupling, in the projected form, by second variation, without the spins' canting", "program": "dft", "known_error": "On insulators with first-row d³ or high-spin d⁵ ions in our tests, it missed the measured anisotropy by up to 0.35 meV per magnetic atom. On eight of those in the DFT code, second variation missed by up to 0.13 meV, which was half of that crystal's measured value, and gave the wrong sign for one with a tiny anisotropy. r²SCAN has no unique form for spins that can tilt. On 60 random magnets with small cells, in the DFT code but with older PAW data and coarser k-meshes, the spin–orbit part in its multicollinear form, which we trust less, differed from the projected form's by a median of 21%, and had the other sign for 6."}, "notes": ["In the calculated order, spins are opposed in all of the Cr–Cr pairs at 3.89 Å and in none at 5.46 Å. The real crystal's pattern can be another.", "Spin–orbit coupling is added to the collinear state by second variation. In r²SCAN the spin moments within atomic spheres are Cr ±2.32 μB. This calculation leaves out the U, so its moments and gap differ from the ground state's. Without spin–orbit coupling, and on a rough k-mesh, the gap is about 2.5 eV.", "The anisotropy is for 0 K, and includes the dipolar energy. We haven't tested the orbital moments against measurements.", "The remaining notes are on the crystal's structure and ground state.", "In our tests on oxides, the gap in r²SCAN with a U missed measured ones by 0.5 eV on average, and was about as often too wide as too narrow.", "r²SCAN+U can choose the wrong magnetic order, or give one to a crystal that really has none."], "caution": "Some of these results are doubtful; see the notes after them.", "structure": {"cell": {"a": 5.534, "c": 13.298}, "sites": [["La", "6a", 0, 0, 0.25], ["Cr", "6b", 0, 0, 0], ["O", "18e", 0.438, 0, 0.25]], "relaxed_in": "r²SCAN+U (U = 1 eV on Cr)", "starting_structure": "a calculated one from the Materials Project"}, "values": {"anisotropy_constant_MJ_per_m3": 0.09, "anisotropy_energy_meV_per_magnetic_atom": 0.033, "easy_axis": "c", "direction_is_clear_of_the_known_error": false, "orbital_moments_μB": {"spins along c": {"Cr": -0.023}, "spins along a": {"Cr": -0.021}}}, "ground_state": {"method": "r²SCAN+U", "program": "dft", "energy_above_hull_meV_per_atom": 0, "magnetic_order": "antiferromagnetic"}, "notes_on_the_results": {"notes": ["The easy axis comes out as c. Spins at right angles to it, along a, cost 0.0329 meV per magnetic atom more, so K = 0.090 MJ/m³. K is less than semilocal functionals usually miss by in an insulator, so which direction is easier isn't settled.", "In meV per magnetic atom, the energy along a less that along c is made of +0.0324 from spin–orbit coupling in second variation and +0.0005 from the dipolar fields between the atoms (without a sample's shape). Half the change in each element's spin–orbit energy is La +0.0047, Cr +0.0277, O +0.0000. That splits what two elements cause together equally between them, and would add up to the first part if second order were exact.", "Orbital moments are means over a site's atoms, projected on orthogonalised (Löwdin) atomic orbitals, in second variation, and positive where parallel to the atom's spin.", "The dipolar part is summed over the spin density of the run without spin–orbit coupling. It leaves out each atom's field on itself, taking an atom to be all the points that lie nearest to it. With touching spheres as the atoms, it would be +0.0021 meV per magnetic atom, in place of +0.0005.", "In its projected form, r²SCAN sees the spin density only along the direction that is being tested, so a tilt of the spins away from that direction has no exchange field. Symmetry lets the spins cant when they lie along some of these directions. The projected form leaves out the energy of that canting, which can exceed the whole anisotropy, and reverse its sign. Second variation in the multicollinear form, which includes canting but can also give an ion a false anisotropy, above all one of spin ½, would make the whole energy along a less that along c +0.0102 meV per magnetic atom, in place of +0.0329.", "The finest k-mesh has 640 points, with a smearing of 0.05 eV. The directions are compared by their free energies at that smearing. The PAW data and the cutoff, of 594 eV, are the defaults of the DFT code."]}, "run_times": {"this_property": ["r²SCAN single point (10 atoms, 80 k-points, spin-polarised): 11 s on 4 vCPUs (Intel Xeon).", "NumPy and SciPy, dipolar sum over the spin density: 6 s on 4 vCPUs (Intel Xeon).", "r²SCAN single point with force-theorem magnetic anisotropy, continued from the converged state, 2 runs (10 atoms, 80 k-points, 640-point k-mesh for the non-self-consistent bands, spin-polarised): 81 s to 1.8 min each on 4 vCPUs (Intel Xeon).", "Together these used 14 vCPU-minutes."]}}